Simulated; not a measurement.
{"formula": "AlVAsO6", "space_group": "P4_2nm", "property": "band gap and magnetic moments under pressure", "method": {"name": "r²SCAN+U (U = 1 eV on V), from cells of slightly less and more volume with the shape and atoms relaxed, at 0 K", "program": "dft", "known_error": "In our tests of r²SCAN on nine mostly stiff crystals without moments, the gap's dE/d ln V was on average 1.0 eV from the measured one and its dE/dP 7 meV per GPa, though a soft crystal's error per GPa can be many times that, and those tests say nothing of a magnet's slopes."}, "notes": ["The remaining notes are on the crystal's structure and ground state.", "r²SCAN+U can choose the wrong magnetic order, or give one to a crystal that really has none.", "A U can give moments to a compound with one d electron that really has none, as it does the metal SrVO₃, and VO₂, whose ions really pair."], "caution": "Some of these results are doubtful; see the notes after them.", "structure": {"cell": {"a": 4.384, "c": 8.632}, "sites": [["Al", "2a", 0, 0, 0], ["V", "2a", 0, 0, 0.3319], ["As", "2a", 0, 0, 0.665], ["O", "4c", 0.1916, 0.1916, 0.8274], ["O", "4c", 0.1938, 0.1938, 0.5048], ["O", "4c", 0.2029, 0.2029, 0.1622]], "relaxed_in": "r²SCAN+U (U = 1 eV on V)", "starting_structure": "a calculated one from the Alexandria database"}, "values": {"gap_slope_with_pressure_meV_per_GPa": null, "gap_slope_with_log_volume_eV": null, "least_direct_gap_slope_with_log_volume_eV": -0.71, "log_moment_slope_with_log_volume": 0.5, "hydrostatic_bulk_modulus_GPa": 248}, "ground_state": {"method": "r²SCAN+U", "program": "dft", "energy_above_hull_meV_per_atom": 0, "band_gap_eV": 1.72, "magnetic_order": "antiferromagnetic"}, "notes_on_the_results": {"notes": ["With 2% less and more volume (steps of 0.02 in ln V), and the shape and atoms relaxed, in the same magnetic order, the pressure changes by +5.20 and −4.72 GPa, which is a bulk modulus of 248 GPa. Each 1% of volume changes a by 0.39% and c by 0.22%.", "The r²SCAN+U gap changes by +31 meV when squeezed and by −47 meV when stretched. Those make no single slope, as the top of the valence bands moves to another k-point when squeezed. The squeezed side alone gives a dE/d ln V of −1.54 eV and the stretched side −2.33, and neither counts as a result.", "The least direct gap changes by +14 meV when squeezed and by −15 meV when stretched, so its dE/d ln V is −0.71 eV and its dE/dP is 2.9 meV per GPa.", "The integral of the spin density's size, which is 0.14 μB per atom, changes by −0.97% when squeezed and by +1.04% when stretched, so d ln m/d ln V is 0.50.", "A slope of under 1 eV in the volume is within the method's error, so even its sign is unsure."]}, "run_times": {"this_property": ["r²SCAN+U relaxation in a fixed cell, 5 runs (18 atoms, 216 k-points, spin-polarised): from 21 s (1 step) to 49 s (5 steps) on 16 vCPUs (AMD EPYC), summing to 3.1 min.", "r²SCAN+U single point with band energies, 3 runs (18 atoms, 216 k-points, spin-polarised): from 18 s to 23 s (both of those: bands at 38 k-points) on 16 vCPUs (AMD EPYC), summing to 62 s.", "Together these used 66 vCPU-minutes."]}}